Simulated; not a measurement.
{"formula": "AgFe2Br8", "space_group": "C2/m", "property": "band gap", "method": {"name": "HSE06, without phonons or spin–orbit coupling", "program": "dft", "known_error": "In our tests on 44 magnetic insulators of 3d metals, HSE06 missed the measured gap, mostly an edge of absorption, by 0.7 eV on average, and was usually too wide."}, "notes": ["Whether the gap is direct is judged in the zone of the magnetic cell, which is twice as large as the crystal's primitive cell and folds its bands.", "HSE06 can hold up moments and open a false gap in a compound that is really a metal, as many with one d electron or a mixed valence are.", "The remaining notes are on the crystal's structure and ground state.", "r²SCAN+U+rVV10 can choose the wrong magnetic order, or give one to a crystal that really has none."], "caution": "The crystal's structure or ground state is in some doubt; see the notes after the results.", "structure": {"cell": {"a": 13.185, "b": 7.931, "c": 6.402, "beta": 97.17}, "sites": [["Ag", "2a", 0, 0, 0], ["Fe", "4i", 0.1769, 0, 0.6324], ["Br", "4i", 0.1695, 0, 0.2556], ["Br", "4i", 0.3497, 0, 0.74], ["Br", "8j", 0.0936, 0.2374, 0.7546]], "relaxed_in": "r²SCAN+U+rVV10 (U = 2.5 eV on Fe)", "starting_structure": "a calculated one from the Open Quantum Materials Database"}, "values": {"band_gap_eV": 0.76, "gap_type": "indirect", "least_direct_gap_eV": 0.81, "sizes_of_the_largest_moments_within_atomic_spheres_μB": {"Fe": 3.87, "Ag": 0.27, "Br": 0.16}}, "ground_state": {"method": "r²SCAN+U+rVV10", "program": "dft", "energy_above_hull_meV_per_atom": 65, "band_gap_eV": 0.2, "magnetic_order": "antiferromagnetic"}, "notes_on_the_results": {"notes": ["The remaining notes are on the crystal's structure and ground state.", "The crystal's relaxation moved far from the starting structure."]}, "run_times": {"this_property": ["HSE06 single point with band energies, 3 runs (22 atoms, 18 k-points, spin-polarised): from 69 s (bands at 7 k-points) to 2.9 min (bands at 13 k-points) on 32 vCPUs (Intel Xeon), summing to 6.0 min.", "PBEsol+U single point, 2 runs (22 atoms, 4 k-points, spin-polarised): 7 s each on 4 vCPUs (Intel Xeon).", "PBEsol+U search for the lowest filling of the orbitals (22 atoms, 4 k-points, spin-polarised, light settings): 10 s on 4 vCPUs (Intel Xeon).", "Together these used 3.2 vCPU-hours."]}}